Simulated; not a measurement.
{"formula": "Mg3TaPt4", "space_group": "P4/mmm", "property": "plasma frequency and Fermi velocity", "method": {"name": "r²SCAN", "program": "The DFT code and BoltzTraP2 26.3.1", "known_error": "In our tests on 28 metals, its plasma frequencies missed the measured ones by 13% in the median and were mostly too high, most of all in the magnets Fe and FeSn, at 1.7 and 2.6 times the measured."}, "notes": ["BoltzTraP2 interpolated the bands from 1020 irreducible k-points. The sums over the Fermi surface are at 300 K, without spin–orbit coupling. The plasma frequency is Drude's, unscreened. All electrons are taken to have one mean free path λ, which isn't calculated. Correlations that make electrons heavier are left out."], "values": {"plasma_frequency_eV": 5.68, "rms_fermi_velocity_1e5_m_per_s": 7.53, "resistivity_times_mean_free_path_1e-16_ohm_m2": 12.4, "lowest_plasma_frequency_eV": 5.22, "highest_plasma_frequency_eV": 5.9, "resistivity_times_mean_free_path_along_best_axis_1e-16_ohm_m2": 11.7, "resistivity_times_mean_free_path_along_worst_axis_1e-16_ohm_m2": 14.0}, "structure": {"cell": {"a": 2.909, "c": 14.823}, "sites": [["Mg", "1a", 0, 0, 0], ["Mg", "2g", 0, 0, 0.2426], ["Ta", "1b", 0, 0, 0.5], ["Pt", "2h", 0.5, 0.5, 0.1219], ["Pt", "2h", 0.5, 0.5, 0.3719]], "relaxed_in": "r²SCAN", "starting_structure": "a calculated one from the Alexandria database"}, "ground_state": {"method": "r²SCAN", "program": "dft", "energy_above_hull_meV_per_atom": 15, "magnetic_order": "none"}, "notes_on_the_results": {"notes": ["The plasma frequency is 5.90 eV in the ab plane and 5.22 along c, with a root mean square of 5.68. On their own k-mesh, these sums have 0.34 states per eV and atom at the Fermi level.", "The resistivity times λ is 11.7 × 10⁻¹⁶ Ω m² in the ab plane and 14.0 along c, with a harmonic mean of 12.4."]}, "run_times": {"this_property": ["r²SCAN single point with band energies, 2 runs (8 atoms, 392 k-points): 15 s (bands at 77 k-points) and 26 s (bands at 162 k-points) on 4 vCPUs (AMD EPYC).", "r²SCAN single point with band energies, 5 runs (8 atoms, 392 k-points): from 8 s (bands at 320 k-points) to 18 s (bands at 1,020 k-points) on 16 vCPUs (AMD EPYC), summing to 67 s.", "BoltzTraP2, band interpolation and Boltzmann transport, 4 runs (8 atoms, 10 bands): from 15 s (162 irreducible k-points) to 25 s (1,020 irreducible k-points) on 4 vCPUs (AMD EPYC), summing to 78 s.", "Together these used 26 vCPU-minutes."]}}